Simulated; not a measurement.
{"material": "HfH₂ on AlP(110)", "family": "metallic compounds on III–V and II–VI semiconductors", "design": {"semiconductor": "AlP", "face": "(110)", "contact": "HfH2"}, "name": "HfH₂ on AlP(110)", "semiconductor": "AlP", "semiconductor_face": "(110)", "contact": "HfH2", "contact_structure": "relaxed from COD 2310961", "contact_space_group": "I4/mmm", "spin": "none, so any magnetic order is left out", "terminating_element": null, "segregated_element": null, "method": "Periodic cells of alternating semiconductor and contact, each with two interfaces and its own orientation of the contact, which takes the strain. The learned potential PET-MAD chose each cell's endings and arrangement. Our DFT code then relaxed all but the semiconductor's middle in r²SCAN (PAW, 480 eV). A barrier joins r²SCAN's Fermi level to the bulk's HSE06 band edges through the electrostatic potential in that middle, with spin–orbit coupling in the valence edge. It and the interface energy are means of the cell's two interfaces. The interface energy is against the bulk semiconductor and the strained contact, whose strain energy is the learned potential's, at the chemical potentials given, which are in the middle of any range that is left free, and against the pure element for any added atoms. That with no reservoir has each cell at the potentials that favour it least, of those that the two crystals allow. A relaxation has settled once its forces are under 0.12 eV/Å and the next step promises under 0.03 eV, or once they are under 0.35 eV/Å and two steps have gained under 0.03 eV.", "check_against_measurements": {"summary": "This method failed its comparison with measurements on such contacts. Against 47 published barriers of cleanly laid contacts on III–V crystals, nearly all pure metals and two on an antimony-covered face, it was 0.30 eV off (root mean square), and 0.19 eV too low on average. The difference between two contacts on one crystal was 0.22 eV off, which is worse than the 0.17 eV of predicting none, though the difference between two semiconductors under one metal did beat that. These compounds, the ordered alloys and interface energies are unchecked. So these values are this method's, and aren't known to be a real contact's.", "properties": {}}, "notes": ["with one cell, the barrier is that of the arrangement found, and another search could give a different one", "every interface is clean and at 0 K; the search lets the outer 3 to 4 Å of each crystal mix, which for a reactive metal can take up most or all of the contact, as that may be only 11 Å thick", "the search is short and can miss the lowest arrangement, and the barriers have no image lowering or band bending", "the k-mesh is shifted to leave out the zone's centre, so states at a band's very edge aren't sampled; a negative barrier means that the Fermi level lies in the band, and its size is rough", "VASP supplied the band edges' small steps from the k-mesh to the true extrema, and the spin–orbit shift"], "caution": "Some of these results are doubtful; see the notes after them.", "electron_barrier_eV": 0.53, "hole_barrier_eV": 1.73, "hse06_band_gap_eV": 2.26, "interface_energy_J_per_m2": 0.88, "interface_energy_with_no_reservoir_J_per_m2": 2.19, "values_are": "means over the cells", "cells_without_a_result": 0, "barrier_standard_error_eV": 0.14, "barrier_standard_error_is": "from the 0.14 eV by which such a contact's cells usually scatter", "chemical_potentials_against_the_elements_eV": {"Al": -0.75, "P": -0.75, "Hf": -0.8, "H": -0.4}, "cells": [{"contact_face": "(110)", "contact_strains_percent": [3.4, -3.0], "area_angstrom2": 42.3, "formula": "H40Al25Hf24P30", "electron_barrier_eV": 0.53, "hole_barrier_eV": 1.73, "interface_energy_J_per_m2": 0.88, "rough_electron_barriers_at_the_semiconductors_upper_and_lower_faces_from_the_field_in_its_middle_eV": [0.67, 0.39], "k_mesh": [4, 4, 1], "largest_force_eV_per_angstrom": 0.071, "relaxation_settled": true, "thickest_mixed_layer_angstrom": 0.0, "contact_atoms": 64, "contact_atoms_over_3.6_angstrom_from_the_semiconductors": 40, "structure_from_the_learned_potential": {"lattice_angstrom": [[3.869, 5.472, 0.0], [-3.869, 5.472, 0.0], [0.787, 2.903, 40.368]], "species": ["Hf", "Hf", "Hf", "Hf", "H", "H", "H", "H", "H", "H", "H", "H", "Hf", "Hf", "Hf", "Hf", "P", "P", "P", "Al", "P", "Al", "Al", "P", "P", "Al", "P", "Al", "Al", "Al", "P", "P", "Al", "P", "Al", "P", "Al", "P", "Al", "P", "Al", "P", "Al", "P", "Al", "P", "Al", "P", "Al", "P", "Al", "P", "Al", "P", "Al", "P", "Al", "P", "Al", "P", "P", "P", "Al", "Al", "P", "Al", "Al", "P", "P", "P", "P", "Hf", "Hf", "Hf", "Hf", "H", "H", "H", "H", "H", "H", "H", "H", "Hf", "Hf", "Hf", "Hf", "H", "H", "H", "H", "H", "H", "H", "H", "Hf", "Hf", "Hf", "Hf", "H", "H", "H", "H", "H", "H", "H", "H", "Hf", "Hf", "Hf", "Hf", "H", "H", "H", "H", "H", "H", "H", "H"], "cartesian_positions_angstrom": [[-1.625, 8.118, -17.798], [-0.684, 3.983, -17.785], [1.273, 6.73, -17.745], [-3.612, 5.314, -17.751], [-2.643, 6.737, -16.634], [0.32, 5.36, -16.559], [0.817, 3.37, -16.528], [-1.614, 2.603, -16.511], [-2.202, 4.552, -16.486], [-0.172, 7.4, -16.471], [-0.651, 9.411, -16.454], [2.741, 6.068, -16.444], [-1.243, 5.995, -15.42], [-0.072, 2.037, -15.275], [1.741, 4.715, -15.21], [0.869, 8.603, -15.117], [-1.55, 7.968, -13.921], [-0.549, 4.179, -13.886], [1.998, 6.659, -13.534], [-3.576, 5.425, -13.481], [-0.082, 3.998, -11.675], [-1.837, 8.385, -11.628], [1.934, 8.012, -11.544], [0.173, 9.637, -11.473], [-1.904, 6.932, -9.735], [-0.062, 5.461, -9.736], [1.918, 6.732, -9.608], [0.075, 10.992, -9.572], [1.928, 8.174, -7.711], [-1.913, 8.249, -7.749], [-0.024, 4.088, -7.791], [0.037, 9.585, -7.693], [-3.855, 5.486, -5.772], [-1.927, 6.856, -5.829], [-0.009, 5.461, -5.818], [1.934, 6.818, -5.791], [1.935, 2.736, -3.869], [0.0, 9.576, -3.869], [1.935, 8.208, -3.869], [0.0, 4.104, -3.869], [-3.869, 5.472, -1.935], [-1.935, 6.84, -1.935], [0.0, 5.472, -1.935], [1.935, 6.84, -1.935], [1.935, 2.736, 0.0], [0.0, 9.576, 0.0], [-1.935, 2.736, 0.0], [0.0, 4.104, 0.0], [-3.869, 5.472, 1.935], [-1.935, 6.84, 1.935], [0.0, 5.472, 1.935], [1.935, 6.84, 1.935], [-1.935, 8.208, 3.869], [0.0, 9.576, 3.869], [-1.935, 2.736, 3.869], [0.0, 4.104, 3.869], [-3.873, 5.452, 5.788], [-1.959, 6.841, 5.852], [0.0, 5.498, 5.79], [1.955, 6.836, 5.792], [-0.017, 9.468, 7.662], [0.026, 4.185, 7.768], [-1.869, 2.804, 7.658], [-1.995, 8.159, 7.845], [2.071, 6.821, 9.503], [0.033, 10.748, 9.595], [-0.024, 5.668, 9.619], [-2.076, 6.857, 9.898], [-0.179, 9.176, 11.433], [2.578, 7.503, 11.558], [0.537, 4.826, 11.733], [1.194, 2.482, 12.393], [0.225, 7.05, 12.895], [-1.782, 4.264, 12.791], [2.905, 5.456, 13.04], [0.149, 1.452, 13.98], [-1.371, 7.603, 14.012], [-0.378, 3.437, 14.057], [-0.814, 5.599, 14.075], [1.162, 8.37, 14.095], [1.954, 4.032, 14.098], [0.609, 10.308, 14.153], [1.497, 6.253, 14.242], [-2.3, 6.228, 15.291], [2.57, 7.624, 15.347], [0.557, 4.814, 15.366], [-0.401, 8.937, 15.374], [0.603, 10.322, 16.52], [-1.353, 7.568, 16.536], [-0.37, 3.475, 16.555], [1.558, 6.214, 16.519], [-0.877, 5.54, 16.595], [1.087, 8.264, 16.591], [2.018, 4.147, 16.602], [0.119, 1.411, 16.583], [-1.829, 4.169, 17.769], [0.109, 6.896, 17.765], [1.07, 2.776, 17.777], [3.007, 5.525, 17.758], [1.075, 8.264, 18.946], [-0.852, 5.526, 18.946], [0.106, 1.411, 18.947], [2.041, 4.152, 18.947], [-0.376, 3.475, 19.008], [1.56, 6.209, 19.0], [-1.345, 7.569, 19.008], [0.584, 10.307, 19.003], [2.524, 7.584, 20.177], [0.594, 4.839, 20.185], [-2.309, 6.198, 20.177], [-0.384, 8.94, 20.184], [1.564, 6.213, 21.347], [-0.368, 3.472, 21.36], [0.606, 10.297, 21.355], [-1.361, 7.567, 21.362], [0.113, 1.417, 21.402], [2.031, 4.144, 21.433], [-0.857, 5.518, 21.412], [1.078, 8.264, 21.419]]}, "structure_relaxed_in_r2scan": {"lattice_angstrom": [[3.869, 5.472, 0.0], [-3.869, 5.472, 0.0], [0.789, 2.912, 40.375]], "species": ["Hf", "Hf", "Hf", "Hf", "H", "H", "H", "H", "H", "H", "H", "H", "Hf", "Hf", "Hf", "Hf", "P", "P", "P", "Al", "P", "Al", "Al", "P", "P", "Al", "P", "Al", "Al", "Al", "P", "P", "Al", "P", "Al", "P", "Al", "P", "Al", "P", "Al", "P", "Al", "P", "Al", "P", "Al", "P", "Al", "P", "Al", "P", "Al", "P", "Al", "P", "Al", "P", "Al", "P", "P", "P", "Al", "Al", "P", "Al", "Al", "P", "P", "P", "P", "Hf", "Hf", "Hf", "Hf", "H", "H", "H", "H", "H", "H", "H", "H", "Hf", "Hf", "Hf", "Hf", "H", "H", "H", "H", "H", "H", "H", "H", "Hf", "Hf", "Hf", "Hf", "H", "H", "H", "H", "H", "H", "H", "H", "Hf", "Hf", "Hf", "Hf", "H", "H", "H", "H", "H", "H", "H", "H"], "cartesian_positions_angstrom": [[-1.635, 8.116, -17.772], [-0.691, 3.987, -17.751], [1.269, 6.738, -17.704], [-3.606, 5.312, -17.718], [-2.653, 6.746, -16.627], [0.258, 5.371, -16.593], [0.815, 3.374, -16.544], [-1.571, 2.594, -16.531], [-2.21, 4.55, -16.459], [-0.234, 7.384, -16.5], [-0.685, 9.43, -16.467], [2.763, 6.087, -16.42], [-1.272, 6.011, -15.395], [-0.037, 2.05, -15.248], [1.676, 4.798, -15.258], [0.867, 8.53, -15.18], [-1.493, 8.064, -13.956], [-0.553, 4.181, -13.879], [2.038, 6.664, -13.52], [-3.644, 5.334, -13.528], [-0.076, 3.994, -11.658], [-1.832, 8.388, -11.649], [1.942, 8.016, -11.547], [0.175, 9.621, -11.483], [-1.898, 6.926, -9.745], [-0.056, 5.459, -9.737], [1.925, 6.732, -9.605], [0.08, 10.985, -9.602], [1.932, 8.176, -7.722], [-1.91, 8.241, -7.769], [-0.017, 4.089, -7.788], [0.037, 9.588, -7.705], [-3.853, 5.483, -5.784], [-1.925, 6.86, -5.828], [-0.007, 5.458, -5.826], [1.934, 6.822, -5.791], [1.935, 2.736, -3.869], [0.0, 9.576, -3.869], [1.935, 8.208, -3.869], [0.0, 4.104, -3.869], [-3.869, 5.472, -1.935], [-1.935, 6.84, -1.935], [0.0, 5.472, -1.935], [1.935, 6.84, -1.935], [1.935, 2.736, 0.0], [0.0, 9.576, 0.0], [-1.935, 2.736, 0.0], [0.0, 4.104, 0.0], [-3.869, 5.472, 1.935], [-1.935, 6.84, 1.935], [0.0, 5.472, 1.935], [1.935, 6.84, 1.935], [-1.935, 8.208, 3.869], [0.0, 9.576, 3.869], [-1.935, 2.736, 3.869], [0.0, 4.104, 3.869], [-3.869, 5.454, 5.8], [-1.956, 6.849, 5.848], [0.002, 5.505, 5.793], [1.958, 6.845, 5.793], [-0.018, 9.474, 7.668], [0.03, 4.19, 7.75], [-1.866, 2.811, 7.671], [-1.998, 8.148, 7.867], [2.072, 6.818, 9.508], [0.048, 10.768, 9.605], [-0.024, 5.687, 9.595], [-2.075, 6.869, 9.921], [-0.141, 9.178, 11.426], [2.564, 7.488, 11.569], [0.486, 4.85, 11.705], [1.139, 2.504, 12.486], [0.195, 7.053, 12.906], [-1.772, 4.26, 12.827], [2.898, 5.436, 13.027], [0.122, 1.415, 14.0], [-1.392, 7.598, 14.05], [-0.332, 3.431, 14.066], [-0.781, 5.6, 14.082], [1.155, 8.366, 14.101], [1.955, 4.039, 14.1], [0.608, 10.304, 14.149], [1.484, 6.234, 14.215], [-2.299, 6.213, 15.264], [2.568, 7.606, 15.308], [0.569, 4.824, 15.362], [-0.385, 8.941, 15.359], [0.616, 10.323, 16.516], [-1.348, 7.568, 16.516], [-0.371, 3.466, 16.525], [1.562, 6.22, 16.517], [-0.869, 5.543, 16.572], [1.092, 8.264, 16.569], [2.038, 4.15, 16.59], [0.125, 1.414, 16.556], [-1.818, 4.165, 17.768], [0.11, 6.905, 17.757], [1.082, 2.782, 17.763], [3.016, 5.523, 17.757], [1.088, 8.267, 18.949], [-0.852, 5.528, 18.949], [0.112, 1.417, 18.949], [2.041, 4.158, 18.948], [-0.361, 3.476, 19.012], [1.564, 6.211, 19.008], [-1.346, 7.58, 19.004], [0.602, 10.312, 19.003], [2.533, 7.577, 20.19], [0.596, 4.842, 20.201], [-2.303, 6.21, 20.19], [-0.371, 8.946, 20.197], [1.55, 6.219, 21.381], [-0.365, 3.48, 21.397], [0.603, 10.308, 21.382], [-1.362, 7.573, 21.39], [0.122, 1.426, 21.433], [2.033, 4.15, 21.446], [-0.862, 5.522, 21.435], [1.084, 8.275, 21.444]]}}], "notes_on_the_results": {"notes": ["in cell 1 the two interfaces together are rich in the semiconductor's anions, as the search could choose among a face's endings and add atoms; a real contact with fewer to draw on could have another barrier", "the search could add or remove atoms at the chemical potentials given, as if from a reservoir, and the interface energy includes what that gained; had the two crystals been their only source, with pure elements left over, the same cells would give 2.19 J/m², or less if those elements reacted in turn", "the learned potential has this contact's own cell up to 5% from r²SCAN's, so its choice of cells, and the strain energy that the interface energy rests on, are less sure"]}, "run_times": ["structure search with the learned potential PET-MAD, 6 runs (119 to 251 atoms): 507 to 1,286 s each on 16 vCPUs (AMD EPYC, Intel Xeon).", "r²SCAN relaxation in our DFT code (119 atoms): 144 s on 16 vCPUs (Intel Xeon).", "r²SCAN single point in our DFT code (119 atoms): 172 s on 16 vCPUs (AMD EPYC)."]}